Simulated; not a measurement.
{"formula": "K3HgF6", "space_group": "P2_1/c", "property": "relaxed structure and formation energy", "method": {"name": "r²SCAN", "program": "dft", "known_error": "On oxides and halides in our tests, it missed measured formation enthalpies by 0.07 eV per atom and volumes by 1% on average. Its competing phases and elements may have used any of our builds. Put on one zero, their energies agreed within 0.13 meV per atom in nine of ten, but about one magnetic run in fifty ended in another state."}, "notes": ["A learned potential took the relaxation's first steps, and DFT finished it. No distortion of lower symmetry was looked for, except any that an order of spins or orbitals brings, so the crystal may be unstable against one.", "The values with spin–orbit coupling rest on a further run, with no atom moved and the spins started along c. All the others leave it out.", "The hull is built from a list of measured and predicted phases of these elements, in the same method. Most of those were relaxed by a learned potential and then loosely by DFT, which in a few left the potential's cell as it was.", "A label such as K1 counts that element's sites, in the structure's order.", "The formation energy is relative to bcc K, solid Hg and F₂ molecules.", "Our list of phases has no other structure of this formula, so none was compared.", "r²SCAN can choose the wrong magnetic order, or give one to a crystal that really has none."], "caution": "Some of these results are doubtful; see the notes after them.", "values": {"formation_energy_eV_per_atom": -2.336, "energy_above_hull_meV_per_atom": 2, "cohesive_energy_eV_per_atom": 3.16, "band_gap_eV": 0.31, "gap_is_direct": false, "least_direct_gap_eV": 0.37, "density_g_per_cm3": 3.92, "volume_Å3_per_atom": 18.31, "magnetic_order": "ferromagnetic", "kind_of_order_is_decided_in_this_method": false, "net_moment_μB_per_formula_unit": 1.0, "formation_energy_with_spin_orbit_eV_per_atom": -2.341, "band_gap_with_spin_orbit_eV": 0.33, "dimensions_of_bonding": 3, "is_polar": false, "nearest_neighbours_Å": {"Hg–F": 2.09, "K–F": 2.55}, "neighbours": {"K1": "6 F (2 at 2.55, 2 at 2.60 and 2 at 2.64 Å) [KF₆ octahedron, angles 79 to 101°]", "K2": "7 F at 2.58 to 2.99 Å [1 more F at 3.56 Å]", "Hg": "6 F (2 at 2.09, 2 at 2.11 and 2 at 2.35 Å)", "F1": "1 Hg at 2.11 Å and 4 K at 2.60 to 2.99 Å", "F2": "1 Hg at 2.35 Å and 3 K (1 at 2.55, 1 at 2.58 and 1 at 2.68 Å)", "F3": "1 Hg at 2.09 Å and 3 K (1 at 2.64, 1 at 2.68 and 1 at 2.69 Å)"}, "shortest_distances_of_other_pairs_Å": {"K–K": 3.62, "K–Hg": 3.72}, "lowest_mixture_of_other_formulas": [{"formula": "K2HgF5", "space_group": "C2/c", "share_of_atoms": 0.8, "formation_energy_eV_per_atom": -2.191, "structure_is_by_analogy": true}, {"formula": "KF", "space_group": "Fm-3m", "share_of_atoms": 0.2, "formation_energy_eV_per_atom": -2.929, "structure_is_from": "the Materials Project"}], "energy_above_that_mixture_meV_per_atom": 2}, "structure": {"cell": {"a": 6.287, "b": 6.658, "c": 10.574, "beta": 124.18}, "sites": [["K", "2a", 0, 0, 0], ["K", "4e", 0.2145, 0.0584, 0.7419], ["Hg", "2d", 0.5, 0, 0.5], ["F", "4e", 0.1898, 0.1764, 0.4618], ["F", "4e", 0.2195, 0.7239, 0.4108], ["F", "4e", 0.4023, 0.0667, 0.2802]], "relaxed_in": "r²SCAN", "before_relaxation": {"source": "a calculated one from the Alexandria database", "space_group": "P2_1/c", "cell": {"a": 6.376, "b": 6.688, "c": 11.008, "beta": 124.56}, "sites": [["K", "2a", 0, 0, 0], ["K", "4e", 0.224, 0.0573, 0.7437], ["Hg", "2d", 0.5, 0, 0.5], ["F", "4e", 0.1703, 0.18, 0.4502], ["F", "4e", 0.2446, 0.7272, 0.4225], ["F", "4e", 0.3949, 0.0635, 0.2738]]}}, "notes_on_the_results": {"notes": ["Another state ties with parallel spins, which are shown by convention.", "The lowest orders that were compared lie within 1 meV per magnetic atom of each other, so in this method the crystal would order only below about 10 K, if at all, unless other pairs of spins couple more strongly.", "The magnetic order is undecided, since the lowest states are too close to rank with confidence.", "The gap depends on the order: in r²SCAN and on the same k-points, another state, with opposed spins and no net moment, has a gap that is 0.10 eV wider.", "The band gap is indirect, from the zone-boundary point k = (0.5, 0, 0) to Γ. Both edges of the gap belong to the minority spin. The least direct gap within one spin lies at a point near k = (0.25, 0.2, −0.23). Here k is in the reciprocal axes of the conventional cell.", "Spin–orbit coupling changes the gap by at most a third, and on average narrows the direct gaps by under a third of the least one, so the bands are taken not to be inverted by it.", "In r²SCAN, a gap as narrow as this crystal's is often half the real one, or less."]}, "run_times": {"relaxation_and_ground_state": ["The learned potential PET-MAD, first guess at the structure, which DFT may not use (20 atoms): 16 s on 4 vCPUs (Intel Xeon).", "r²SCAN single point, 2 runs (20 atoms): 16 s (60 k-points, light settings) and 23 s (24 k-points, spin-polarised) on 4 vCPUs (Intel Xeon).", "r²SCAN single point, 14 runs (spin-polarised): from 9 s (20 atoms, 60 k-points, light settings) to 45 s (40 atoms, 32 k-points, light settings) on 16 vCPUs, summing to 5.5 min.", "r²SCAN relaxation (20 atoms, 96 k-points, spin-polarised, 11 steps): 69 s on 16 vCPUs (Intel Xeon).", "r²SCAN single point with band energies, 4 runs (20 atoms, spin-polarised): from 18 s (36 k-points, bands at 17 k-points) to 74 s (108 k-points, bands at 41 k-points) on 16 vCPUs (Intel Xeon), summing to 3.0 min.", "r²SCAN+SOC single point with band energies, 2 runs (20 atoms, 36 k-points): 39 s (bands at 17 k-points) and 42 s (with a search for the band edges over many further k-points) on 16 vCPUs (Intel Xeon).", "Together these used 3.0 vCPU-hours."]}}